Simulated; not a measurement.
{"series": "Guests put into the same voids of amorphous Ni₆₀Nb₄₀, in which only the guest changes", "guest": "Ni", "host": "amorphous Ni₆₀Nb₄₀", "what": "One extra Ni atom, put in turn into each cell's roomiest void and the roomiest that lies 4.5 Å or more from that, and the lowest way that was found out of the place in which it comes to rest. That can be the site of a host atom, which it has pushed away. These are single hops, often uphill or with neighbours moving too, and not a path across the film.", "method": "Plane-wave PAW DFT in our DFT code, in neutral cells at the host's own lattice, with a Gaussian smearing of 0.1 eV and no vibrational terms. r²SCAN relaxed the atoms to about 0.025 eV/Å, and ran climbing-image elastic bands to 0.06, at the one k-point (¼, ¼, ¼) and without the program's default test that a top has only one unstable direction. Its energies are single points with a search for lower electronic states, on a shifted 2×2×2 mesh, with a smooth cutoff centred on 510 eV, and are extrapolated to no smearing. PBEsol and RPBE have the same structures, scaled to the host's volume in that functional, with no relaxation or search of their own, so a very low barrier can come out negative. They start from r²SCAN's state, or for a foreign guest from V to Ni afresh, with a moment on it.", "search": "The learned potential PET-MAD-S 1.6 let the guest fall, up to six times, to any lower state that it found within 2 Å or behind a barrier under 0.3 eV. It then pulled it in up to 16 directions until it rested in a well 2 Å or more away, and relaxed up to six of those paths. r²SCAN ran up to four of the lowest. From r²SCAN's start, another learned potential then made bands to up to 32 points around the guest, and r²SCAN ran up to three of the lowest. Where r²SCAN met a lower start, both searches proposed again from there, for up to six rounds in all. r²SCAN's lowest band from the last start that moves the guest 1.8 Å or more is given, with any that ends in a well preferred.", "definitions": "The solution energy is the cell's with the guest, less the host's and that of an atom of the guest's element. Where the host relaxed to a lower state once the guest was taken out, that state is the reference (host_settled_by_eV). The barrier is the path's top over its start, and the top over the element is the sum of those two. Any settling of the glass along the path counts in its top and end. An element's reference is its crystal, relaxed in each functional: face-centred cubic Ni (μB an atom: 0.7 in r²SCAN, 0.6 in PBEsol, 0.7 in RPBE). A rate is (kT/h) exp(−barrier/kT), with that prefactor assumed, for a guest that is already at the start. It ignores the hop back, and so is no rate of diffusion. Neighbours lie within 0.45 Å of the sum of the two covalent radii. Charges and volumes are Bader's, and are null where the program warned of unstable basins at or beside the guest, and for Be, whose charges proved erratic. Moments are Hirshfeld's, and in a host that is otherwise no magnet a small one on the cell alone may be an artefact. atoms_near lists those within 3.6 Å of the guest, by their x, y and z from it in Å. band is at the one k-point, and gives each image's distance of the guest from its start in Å, and its energy in eV. Of the other bands, an unfinished one was usually stopped as too high, so its top is no saddle, and one to no well ends under 0.05 eV below its top. band's_warnings are the program's own codes. estimated_change_at_a_relaxed_volume_eV comes from the pressures and the bulk modulus, and isn't included in any value.", "lab_check": "This missed its check. In 16 scored cases in glasses of metals alone, the main method's mean barrier was on average 48% from the measured activation energy of diffusion (Hahn et al., 1987; Dörner and Mehrer, 1991; Sharma et al., 1994; Faupel et al., 2003; Rigoni et al., 2024), and too low in all, where our mark was 20%. So these single hops' barriers and rates shouldn't be taken for those of long-range diffusion. Changes between guests in one glass were off by a mean of 0.18 eV, or 65% of their measured size, and 8 of the 8 over 0.3 eV had the right sign. Ag's mean barrier in CuZr was 32% over a doubtful measurement that we had set aside beforehand. No solution energy was checked.", "known_errors": "Sites differ, so in nitrides and carbides a case's mean solution energy has a standard error of about 0.24 eV (34% of its typical size), and its mean barrier one of 0.23 eV (18%). In other hosts those are 0.16 eV (26%) and 0.18 eV (16%). A missed path leaves a barrier too high, and a missed site leaves a solution energy too high and usually its barrier too low. A settling of the glass that no run exposed counts as binding, and leaves a solution energy too low. The later rounds of the search lowered the first round's top by over 0.1 eV in 161 of 791 voids. In 5% of hops the motion across the top is chiefly the host's, so the barrier of the guest's own step may differ. In 15 cases, a search twice as hard from another seed moved 90 solution energies by a mean of 0.24 eV (31% of their mean size): 22 down and 14 up by over 0.1 eV, and at worst by 2.0. It moved 88 barriers by a mean of 0.29 eV (22% of their mean size): 22 down and 24 up by over 0.1 eV, and at worst by 2.5. It moved those 15 cases' mean barriers by a mean of 0.16 eV (12% of their mean size). Going from the one k-point to the mesh moved 1309 barriers of voids and vacancies by a mean of 0.05 eV (5% of their mean size), and a 3×3×3 mesh then moved 16 voids' barriers by a mean of 0.02 eV (1% of their mean size). VASP's r²SCAN, on the same structures, differed from 23 barriers by a mean of 0.005 eV (0.5% of their mean size). The test of a top's order left 13 voids' barriers unchanged, 12 of them in metallic glasses. Three more, in trial cells of nitrides, gave no comparison, as the repeat found a lower start. No larger cell was tried.", "the_host": {"cells": "3 periodic cells with no surface, chosen from four or five for a low energy and no strong Bragg peak, though so small a cell can be partly ordered or demixed. Learned potentials quenched them from the melt (NEP89, under 1 GPa, at about 1, 2 and 6 K/ps). The learned PET-MAD-S 1.6 annealed each briefly and kept whichever of 580 or more local disturbances, swaps of unlike atoms among them, lowered it, and r²SCAN relaxed it to about zero stress. Such a glass can still settle further, and a deposited film can be more porous, less pure or crystalline.", "atoms_in_a_cell": {"Nb": 40, "Ni": 60}, "in_r²SCAN_without_spin": {"density_g_cm3": 8.9, "one_cell's_rough_bulk_modulus_GPa": 210, "states_at_the_Fermi_level_per_eV_and_atom": 0.9, "mean_Bader_charges_e": {"Nb": 0.94, "Ni": -0.62}}}, "over_the_voids": {"solution_energy_eV": {"count": 6, "mean": {"r²SCAN": 0.12, "PBEsol": 0.06, "RPBE": 0.08}, "r²SCAN's_range": [-0.36, 1.0], "r²SCAN's_standard_error": 0.23, "methods'_agreement_beyond_0.05_eV": {"on_each_member's_sign": {"agree": 6, "disagree": 0}, "on_each_pair's_order": {"agree": 12, "disagree": 0, "too_close_to_tell": 3}}}, "barrier_eV": {"count": 6, "mean": {"r²SCAN": 1.31, "PBEsol": 1.33, "RPBE": 1.23}, "r²SCAN's_range": [0.5, 1.74], "r²SCAN's_standard_error": 0.19, "methods'_agreement_beyond_0.05_eV": {"on_each_member's_sign": {"agree": 6, "disagree": 0}, "on_each_pair's_order": {"agree": 13, "disagree": 0, "too_close_to_tell": 2}}}, "top_over_the_element_eV": {"count": 6, "mean": {"r²SCAN": 1.43, "PBEsol": 1.39, "RPBE": 1.31}, "r²SCAN's_range": [2.46], "r²SCAN's_standard_error": 0.23, "methods'_agreement_beyond_0.05_eV": {"on_each_member's_sign": {"agree": 6, "disagree": 0}, "on_each_pair's_order": {"agree": 13, "disagree": 0, "too_close_to_tell": 2}}}}, "voids": [{"cell": 1, "took_the_site_of_a_host_atom": "Ni", "solution_energy_eV": {"r²SCAN": 1.0, "RPBE": 0.84}, "barrier_eV": {"r²SCAN": 1.45, "PBEsol": 1.47, "RPBE": 1.38}, "top_over_the_element_eV": {"r²SCAN": 2.46, "PBEsol": 2.37, "RPBE": 2.23}, "end_over_start_eV": {"r²SCAN": 0.94, "PBEsol": 0.91, "RPBE": 0.84}, "log10_of_the_hop's_rate_per_s": {"100 °C": {"r²SCAN": -6.7, "PBEsol": -7.0, "RPBE": -5.8, "spread": 1.2}, "400 °C": {"r²SCAN": 2.3, "PBEsol": 2.1, "RPBE": 2.8, "spread": 0.7}}, "in_r²SCAN": {"start's_distance_from_the_void_Å": 2.0, "at_the_start": {"neighbours": {"Nb": {"count": 6, "shortest_Å": 2.45, "mean_Å": 2.68}, "Ni": {"count": 5, "shortest_Å": 2.33, "mean_Å": 2.57}}, "charge_e": -0.65, "volume_Å³": 13.2, "moment_μB": 0.0, "atoms_near": "Ni 0.51 0.61 -2.19; Ni -1.77 -0.03 1.65; Nb 0.38 1.23 2.08; Ni -0.04 -1.95 -1.56; Nb 2.27 -0.91 -0.87; Nb -0.75 -2.29 1.01; Ni 1.60 -1.28 1.83; Nb -2.51 -0.82 -0.82; Nb -1.93 2.00 0.13; Ni 2.63 1.01 0.35; Nb 0.90 2.58 -0.77; Ni -0.33 -1.10 3.23; Nb -1.46 -0.50 -3.18"}, "host_atoms_displaced_over_1_Å_at_the_start": {"Ni": 2}, "rise_in_the_cell's_pressure_on_insertion_GPa": 1.74, "estimated_change_at_a_relaxed_volume_eV": {"solution_energy": -0.06, "barrier": -0.03}, "at_the_top": {"neighbours": {"Nb": {"count": 5, "shortest_Å": 2.34, "mean_Å": 2.6}, "Ni": {"count": 4, "shortest_Å": 2.25, "mean_Å": 2.42}}, "charge_e": -0.69, "volume_Å³": 12.9, "moment_μB": 0.0, "atoms_near": "Ni 0.03 0.00 2.25; Nb 0.64 0.68 -2.14; Ni -1.66 1.45 -0.79; Nb 0.66 -2.31 0.04; Ni -1.59 -0.85 -1.76; Ni 1.23 2.22 -0.33; Nb -2.31 -0.97 0.66; Nb 2.46 0.20 0.92; Nb -1.08 2.42 1.45; Ni 0.77 -1.74 -2.60; Ni 1.30 2.11 2.13; Ni 2.84 -1.14 -1.36; Ni -0.99 -2.28 2.38; Ni 1.53 -2.10 2.44"}, "moving_most_across_the_top": "the guest", "at_the_end": {"neighbours": {"Nb": {"count": 4, "shortest_Å": 2.36, "mean_Å": 2.5}, "Ni": {"count": 6, "shortest_Å": 2.37, "mean_Å": 2.53}}, "charge_e": -0.6, "volume_Å³": 12.5, "moment_μB": 0.0}, "jump_Å": 2.33, "neighbours_left_behind": 5, "other_atoms_that_moved_over_1_Å": ["Ni 1.9", "Nb 1.3"], "band": [[0.0, 0.0], [0.3, 0.18], [0.8, 0.84], [1.2, 1.31], [1.4, 1.33], [1.6, 1.34], [1.8, 1.32], [2.0, 1.36], [2.2, 1.23], [2.3, 0.96], [2.3, 0.82]], "other_bands'_tops_eV": ["1.65 (unfinished)", "1.65 (unfinished)", "2.15 (unfinished)", "2.31 (unfinished)"], "moved_with_spin": false, "rise_in_the_cell's_pressure_from_start_to_top_GPa": 0.38}}, {"cell": 1, "solution_energy_eV": {"r²SCAN": -0.36, "PBEsol": -0.39, "RPBE": -0.25}, "barrier_eV": {"r²SCAN": 1.74, "PBEsol": 1.8, "RPBE": 1.61}, "top_over_the_element_eV": {"r²SCAN": 1.38, "PBEsol": 1.41, "RPBE": 1.36}, "end_over_start_eV": {"r²SCAN": 1.05, "PBEsol": 0.96, "RPBE": 0.8}, "log10_of_the_hop's_rate_per_s": {"100 °C": {"r²SCAN": -10.6, "PBEsol": -11.4, "RPBE": -8.9, "spread": 2.5}, "400 °C": {"r²SCAN": 0.1, "PBEsol": -0.3, "RPBE": 1.1, "spread": 1.4}}, "in_r²SCAN": {"start's_distance_from_the_void_Å": 0.4, "at_the_start": {"neighbours": {"Nb": {"count": 4, "shortest_Å": 2.59, "mean_Å": 2.69}, "Ni": {"count": 6, "shortest_Å": 2.25, "mean_Å": 2.34}}, "charge_e": -0.47, "volume_Å³": 11.7, "moment_μB": 0.0}, "host_atoms_displaced_over_1_Å_at_the_start": {}, "rise_in_the_cell's_pressure_on_insertion_GPa": 1.55, "estimated_change_at_a_relaxed_volume_eV": {"solution_energy": -0.05, "barrier": -0.05}, "at_the_top": {"neighbours": {"Nb": {"count": 4, "shortest_Å": 2.52, "mean_Å": 2.85}, "Ni": {"count": 7, "shortest_Å": 2.24, "mean_Å": 2.45}}, "charge_e": -0.3, "volume_Å³": 12.3, "moment_μB": 0.0, "atoms_near": "Ni 1.16 0.49 -1.85; Ni -0.48 -0.09 2.22; Ni -0.49 -2.19 0.37; Ni -2.17 0.73 0.85; Ni -1.31 0.22 -2.12; Nb -0.56 2.28 -0.92; Ni 2.39 0.58 0.79; Nb 2.06 -1.64 -0.60; Ni -0.02 -1.89 -2.11; Nb 1.43 -1.29 2.27; Nb -2.81 -1.26 -0.84"}, "moving_most_across_the_top": "the guest", "at_the_end": {"neighbours": {"Nb": {"count": 5, "shortest_Å": 2.49, "mean_Å": 2.78}, "Ni": {"count": 6, "shortest_Å": 2.35, "mean_Å": 2.55}}, "charge_e": -0.39, "volume_Å³": 12.9, "moment_μB": 0.0}, "jump_Å": 2.08, "neighbours_left_behind": 5, "other_atoms_that_moved_over_1_Å": ["Ni 2.5"], "band": [[0.0, 0.0], [0.2, 0.16], [0.2, 0.71], [0.2, 1.08], [0.3, 1.57], [0.6, 1.72], [1.1, 1.51], [1.7, 1.1], [2.1, 1.0]], "other_bands'_tops_eV": ["1.81", "1.81", "1.81", "1.85", "1.95"], "moved_with_spin": false, "rise_in_the_cell's_pressure_from_start_to_top_GPa": 0.71}}, {"cell": 2, "took_the_site_of_a_host_atom": "Nb", "solution_energy_eV": {"r²SCAN": 0.29, "PBEsol": 0.2, "RPBE": 0.15}, "barrier_eV": {"r²SCAN": 1.2, "PBEsol": 1.26, "RPBE": 1.23}, "top_over_the_element_eV": {"r²SCAN": 1.48, "PBEsol": 1.45, "RPBE": 1.37}, "end_over_start_eV": {"r²SCAN": 0.43, "PBEsol": 0.43, "RPBE": 0.44}, "log10_of_the_hop's_rate_per_s": {"100 °C": {"r²SCAN": -3.3, "PBEsol": -4.1, "RPBE": -3.7, "spread": 0.8}, "400 °C": {"r²SCAN": 4.2, "PBEsol": 3.7, "RPBE": 4.0, "spread": 0.5}}, "in_r²SCAN": {"start's_distance_from_the_void_Å": 1.5, "at_the_start": {"neighbours": {"Nb": {"count": 6, "shortest_Å": 2.48, "mean_Å": 2.64}, "Ni": {"count": 5, "shortest_Å": 2.48, "mean_Å": 2.62}}, "charge_e": -0.68, "volume_Å³": 13.1, "moment_μB": 0.0, "atoms_near": "Nb 2.02 0.51 1.35; Ni -1.99 -1.31 0.70; Ni -1.77 -0.68 -1.64; Nb -2.07 1.43 -0.10; Nb 0.11 -2.47 -0.67; Ni 2.32 -0.31 -1.18; Nb 1.07 2.23 -1.01; Ni -0.05 2.32 1.35; Nb -0.07 -1.55 2.30; Ni -1.41 0.51 2.37; Nb 0.37 -0.14 -2.80; Ni 2.18 -1.82 0.78; Ni -1.31 1.63 -2.64"}, "host_atoms_displaced_over_1_Å_at_the_start": {"Nb": 1, "Ni": 1}, "rise_in_the_cell's_pressure_on_insertion_GPa": 1.62, "estimated_change_at_a_relaxed_volume_eV": {"solution_energy": -0.05, "barrier": -0.04}, "at_the_top": {"neighbours": {"Nb": {"count": 6, "shortest_Å": 2.33, "mean_Å": 2.81}, "Ni": {"count": 4, "shortest_Å": 2.27, "mean_Å": 2.45}}, "charge_e": -0.54, "volume_Å³": 13.2, "moment_μB": 0.0}, "moving_most_across_the_top": "the guest", "at_the_end": {"neighbours": {"Nb": {"count": 4, "shortest_Å": 2.3, "mean_Å": 2.6}, "Ni": {"count": 6, "shortest_Å": 2.34, "mean_Å": 2.51}}, "charge_e": -0.46, "volume_Å³": 12.3, "moment_μB": 0.0}, "jump_Å": 2.56, "neighbours_left_behind": 6, "other_atoms_that_moved_over_1_Å": ["Nb 1.8", "Ni 1.6", "Nb 1.6", "Ni 1.4"], "band": [[0.0, 0.0], [0.0, 0.1], [0.1, 0.16], [0.3, 0.43], [0.4, 0.78], [0.7, 0.96], [1.0, 1.08], [1.3, 1.12], [1.7, 1.04], [2.3, 0.54], [2.6, 0.37]], "other_bands'_tops_eV": ["1.12", "1.15", "2.10"], "moved_with_spin": false, "rise_in_the_cell's_pressure_from_start_to_top_GPa": 0.54}}, {"cell": 2, "solution_energy_eV": {"r²SCAN": 0.51, "PBEsol": 0.44, "RPBE": 0.37}, "barrier_eV": {"r²SCAN": 0.5, "PBEsol": 0.5, "RPBE": 0.51}, "top_over_the_element_eV": {"r²SCAN": 1.01, "PBEsol": 0.95, "RPBE": 0.88}, "end_over_start_eV": {"r²SCAN": 0.19, "PBEsol": 0.17, "RPBE": 0.17}, "log10_of_the_hop's_rate_per_s": {"100 °C": {"r²SCAN": 6.1, "PBEsol": 6.1, "RPBE": 6.0, "spread": 0.1}, "400 °C": {"r²SCAN": 9.4, "PBEsol": 9.4, "RPBE": 9.3, "spread": 0.1}}, "in_r²SCAN": {"start's_distance_from_the_void_Å": 0.8, "at_the_start": {"neighbours": {"Nb": {"count": 5, "shortest_Å": 2.32, "mean_Å": 2.46}, "Ni": {"count": 4, "shortest_Å": 2.38, "mean_Å": 2.43}}, "charge_e": -0.82, "volume_Å³": 12.4, "moment_μB": 0.0, "atoms_near": "Nb -2.08 -0.12 1.02; Nb 2.07 1.04 -0.07; Ni 1.87 -1.46 -0.19; Ni -0.16 -2.15 1.06; Nb -0.64 -1.76 -1.53; Ni -0.44 1.76 1.66; Ni 0.68 0.42 -2.33; Nb -0.75 2.24 -0.85; Nb 1.35 -0.38 2.34; Ni -1.81 0.68 -2.69; Ni -1.03 -0.77 3.21; Ni -3.18 1.25 -0.71; Ni -2.62 -2.42 0.26"}, "host_atoms_displaced_over_1_Å_at_the_start": {}, "rise_in_the_cell's_pressure_on_insertion_GPa": 1.84, "estimated_change_at_a_relaxed_volume_eV": {"solution_energy": -0.07, "barrier": -0.01}, "at_the_top": {"neighbours": {"Nb": {"count": 5, "shortest_Å": 2.3, "mean_Å": 2.54}, "Ni": {"count": 5, "shortest_Å": 2.35, "mean_Å": 2.52}}, "charge_e": -0.73, "volume_Å³": 12.7, "moment_μB": 0.0, "atoms_near": "Nb 1.90 0.57 -1.18; Nb -2.30 -0.28 0.06; Ni -0.92 1.98 0.86; Ni -0.39 -2.32 0.31; Nb 1.69 -0.73 1.61; Ni 1.65 -1.85 -0.78; Ni 1.29 1.61 1.59; Ni -1.04 -0.91 2.28; Nb -0.86 1.97 -1.66; Nb -0.72 -1.76 -2.20; Ni 0.51 0.29 -3.28"}, "moving_most_across_the_top": "the guest", "at_the_end": {"neighbours": {"Nb": {"count": 5, "shortest_Å": 2.42, "mean_Å": 2.79}, "Ni": {"count": 7, "shortest_Å": 2.29, "mean_Å": 2.56}}, "charge_e": -0.42, "volume_Å³": 12.4, "moment_μB": 0.0}, "jump_Å": 2.8, "neighbours_left_behind": 4, "other_atoms_that_moved_over_1_Å": ["Ni 1.4"], "band": [[0.0, 0.0], [0.2, 0.14], [0.7, 0.47], [0.8, 0.5], [1.1, 0.42], [1.5, 0.3], [1.7, 0.43], [2.1, 0.44], [2.4, 0.29], [2.6, 0.27], [2.8, 0.17]], "other_bands'_tops_eV": ["0.50", "0.60", "0.60", "0.92", "0.92 (unfinished)"], "moved_with_spin": false, "rise_in_the_cell's_pressure_from_start_to_top_GPa": 0.07}}, {"cell": 3, "took_the_site_of_a_host_atom": "Ni", "solution_energy_eV": {"PBEsol": -0.4, "RPBE": -0.32}, "barrier_eV": {"PBEsol": 1.21}, "top_over_the_element_eV": {"PBEsol": 0.81, "RPBE": 0.77}, "end_over_start_eV": {"PBEsol": 1.12, "RPBE": 0.97}, "log10_of_the_hop's_rate_per_s": {"100 °C": {"r²SCAN": -3.9, "PBEsol": -3.4, "RPBE": -1.8, "spread": 2.1}, "400 °C": {"r²SCAN": 3.8, "PBEsol": 4.1, "RPBE": 5.0, "spread": 1.2}}, "in_r²SCAN": {"start's_distance_from_the_void_Å": 2.3, "at_the_start": {"neighbours": {"Nb": {"count": 4, "shortest_Å": 2.41, "mean_Å": 2.7}, "Ni": {"count": 7, "shortest_Å": 2.29, "mean_Å": 2.48}}, "charge_e": -0.5, "volume_Å³": 12.4, "moment_μB": 0.0, "atoms_near": "Ni 1.38 1.28 1.31; Ni -1.39 -1.21 1.47; Ni -2.27 0.65 0.06; Ni -0.86 0.87 -2.06; Nb 2.00 -0.94 -0.97; Ni 1.20 1.94 -1.03; Nb -1.62 -1.63 -1.19; Ni -1.05 1.27 2.11; Nb 1.12 -1.03 2.23; Ni 0.41 -2.72 0.50; Nb -0.81 2.99 0.05; Ni 0.64 -2.76 -1.95"}, "host_atoms_displaced_over_1_Å_at_the_start": {"Ni": 1}, "rise_in_the_cell's_pressure_on_insertion_GPa": 1.45, "estimated_change_at_a_relaxed_volume_eV": {"solution_energy": -0.04, "barrier": -0.02}, "at_the_top": {"neighbours": {"Nb": {"count": 4, "shortest_Å": 2.3, "mean_Å": 2.42}, "Ni": {"count": 5, "shortest_Å": 2.24, "mean_Å": 2.47}}, "charge_e": -0.67, "volume_Å³": 12.1, "moment_μB": 0.0, "atoms_near": "Ni -1.21 1.88 -0.17; Nb 2.00 -0.48 1.04; Ni 0.43 -2.29 0.03; Nb -2.09 -0.90 0.74; Ni -0.10 1.05 2.18; Nb 1.16 1.64 -1.38; Ni 1.51 -0.75 -1.82; Nb -1.02 -0.65 -2.23; Ni 0.97 2.58 0.83; Ni -1.63 -2.67 -0.99; Ni 0.25 -2.18 2.48; Ni -2.47 1.37 1.98; Ni -3.16 0.56 -1.29"}, "moving_most_across_the_top": "Ni, 3.3 Å from the guest", "at_the_end": {"neighbours": {"Nb": {"count": 4, "shortest_Å": 2.36, "mean_Å": 2.42}, "Ni": {"count": 5, "shortest_Å": 2.27, "mean_Å": 2.45}}, "charge_e": -0.64, "volume_Å³": 12.0, "moment_μB": 0.0}, "jump_Å": 2.22, "neighbours_left_behind": 7, "other_atoms_that_moved_over_1_Å": ["Ni 2.0"], "band": [[0.0, 0.0], [0.4, 0.06], [0.8, 0.35], [1.2, 0.82], [1.6, 1.24], [2.0, 1.34], [2.2, 1.18]], "other_bands'_tops_eV": ["1.76", "1.69 (unfinished)", "1.69 (unfinished)", "1.91 (unfinished)", "2.17 (unfinished)"], "moved_with_spin": false, "rise_in_the_cell's_pressure_from_start_to_top_GPa": 0.34}}, {"cell": 3, "took_the_site_of_a_host_atom": "Ni", "doubts": ["Some of these results are doubtful; see the notes after them."], "solution_energy_eV": {"PBEsol": -0.4, "RPBE": -0.32}, "barrier_eV": {"r²SCAN": 1.71, "PBEsol": 1.73, "RPBE": 1.57}, "top_over_the_element_eV": {"r²SCAN": 1.36, "PBEsol": 1.33, "RPBE": 1.26}, "end_over_start_eV": {"r²SCAN": 0.0, "PBEsol": 0.0, "RPBE": 0.0}, "log10_of_the_hop's_rate_per_s": {"100 °C": {"r²SCAN": -10.2, "PBEsol": -10.5, "RPBE": -8.4, "spread": 2.1}, "400 °C": {"r²SCAN": 0.4, "PBEsol": 0.2, "RPBE": 1.4, "spread": 1.2}}, "in_r²SCAN": {"start's_distance_from_the_void_Å": 2.1, "at_the_start": {"neighbours": {"Nb": {"count": 5, "shortest_Å": 2.47, "mean_Å": 2.72}, "Ni": {"count": 6, "shortest_Å": 2.42, "mean_Å": 2.57}}, "charge_e": -0.52, "volume_Å³": 13.3, "moment_μB": 0.0, "atoms_near": "Ni 0.89 -1.53 1.66; Nb 2.43 -0.46 -0.11; Ni -1.22 0.10 2.16; Ni -0.53 1.41 -1.99; Ni -0.27 2.50 0.21; Nb -1.79 -1.28 -1.26; Ni 0.55 -2.48 -0.58; Nb -2.39 1.27 0.14; Nb 0.79 -0.76 -2.65; Ni -1.36 -2.17 1.29; Nb 1.82 2.12 -1.11; Ni 0.79 0.43 3.24; Nb 1.53 2.50 1.99; Ni -3.32 -0.82 1.10"}, "host_atoms_displaced_over_1_Å_at_the_start": {"Ni": 2}, "rise_in_the_cell's_pressure_on_insertion_GPa": 1.45, "estimated_change_at_a_relaxed_volume_eV": {"solution_energy": -0.04, "barrier": -0.04}, "at_the_top": {"neighbours": {"Nb": {"count": 5, "shortest_Å": 2.51, "mean_Å": 2.7}, "Ni": {"count": 5, "shortest_Å": 2.43, "mean_Å": 2.58}}, "charge_e": -0.53, "volume_Å³": 13.7, "moment_μB": 0.0, "atoms_near": "Ni -1.58 -0.97 1.56; Ni -0.41 -0.26 -2.45; Nb 1.28 1.66 1.38; Ni 0.46 -0.50 2.43; Nb 1.92 -1.39 -0.97; Nb -2.50 0.40 -0.48; Ni 0.51 -2.47 0.82; Nb 1.68 1.26 -1.74; Ni -0.74 1.94 -1.90; Ni -1.67 1.77 1.66; Nb -1.75 -2.19 -1.39; Ni 3.26 0.06 0.72"}, "moving_most_across_the_top": "Ni, 2.8 Å from the guest", "at_the_end": {"neighbours": {"Nb": {"count": 4, "shortest_Å": 2.46, "mean_Å": 2.49}, "Ni": {"count": 6, "shortest_Å": 2.46, "mean_Å": 2.53}}, "charge_e": -0.6, "volume_Å³": 12.6, "moment_μB": 0.0}, "jump_Å": 2.52, "neighbours_left_behind": 7, "other_atoms_that_moved_over_1_Å": ["Ni 2.5", "Ni 2.5"], "band": [[0.0, 0.0], [0.2, 0.24], [0.9, 0.65], [1.1, 1.4], [1.2, 1.64], [1.3, 1.31], [1.6, 1.22], [1.8, 0.94], [1.9, 0.35], [2.1, 0.19], [2.5, 0.0]], "other_bands'_tops_eV": ["1.91", "2.07", "1.76 (unfinished)", "1.91 (unfinished)", "2.09 (unfinished)"], "moved_with_spin": false, "rise_in_the_cell's_pressure_from_start_to_top_GPa": 0.51}, "notes_on_the_results": {"doubts": ["The motion across the top is chiefly that of other atoms, so the barrier of the hopping atom's own step may differ."]}}], "run_times": ["a search for paths on the learned potential PET-MAD-S 1.6 (101 atoms): 2,306 s on 16 vCPUs (AMD EPYC).", "r²SCAN relaxations and elastic bands in our DFT code, for a guest in a void, 12 runs (101 atoms): 45 to 102 s each on one H100.", "searches for saddles and their ends with a learned potential, and not DFT, 6 runs (101 atoms): 93 to 187 s each on one shared H100.", "searches for lower electronic states, and single points in r²SCAN, PBEsol and RPBE, in our DFT code, 6 runs (101 atoms): 109 to 160 s each on one H100.", "r²SCAN relaxation of an element's crystal in our DFT code (1 atoms): 7 s on 8 vCPUs (AMD EPYC).", "PBEsol relaxation of an element's crystal in our DFT code (1 atoms): 7 s on 8 vCPUs (AMD EPYC).", "RPBE relaxation of an element's crystal in our DFT code (1 atoms): 8 s on 8 vCPUs (AMD EPYC).", "searches for lower electronic states, and single points in r²SCAN, PBEsol and RPBE, in our DFT code, 3 runs (100 atoms): 40 to 52 s each on one H200."]}